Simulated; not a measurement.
{"step": "CH2CH* → CH2* + CH*", "face": "Cu(111)", "about": "Part of a network of reactions for the thermal atomic layer deposition of Cu on itself. The slab was cut from the crystal at rev-vdW-DF2's lattice (a = 3.608 Å), and is 6.2 Å thick, with its lowest 50% of atoms held. In rev-vdW-DF2's tests of this slab with Cl, CO and an adatom, a finer k-mesh than the energies' moved an energy of adsorption by up to 0.02 eV (1.4%), a wider cell (where the site was the same) by 0.03 eV (2.2%), and more held layers by 0.04 eV (3.0%), where the percentages are of those energies' mean size.", "method": "Plane-wave PAW DFT in our DFT code. rev-vdW-DF2 made the structures and vibrations, from starts that learned potentials proposed, and r²SCAN+rVV10, optB88-vdW and RPBE are single points on those structures. optB88-vdW is close kin to rev-vdW-DF2, so their agreement shows little, and RPBE has no dispersion, so it binds large fragments too weakly. A star marks what is adsorbed. Each fragment is alone in its cell on a clean face, where a film that grows is crowded and rough. Energies are electronic, with no zero-point energy unless they say so. The slab is Cu64, with its lowest 32 atoms held, in a cell of 0.90 nm² by 22.5 Å, with a dipole correction. Its k-mesh is 2×2 shifted for structures and 4×4 shifted for energies, which are extrapolated from a Gaussian smearing of 0.2 eV. Each energy had a search for lower electronic states. rev-vdW-DF2's also tested for a magnet, and the other methods have spin only where it found one. Wavenumbers are with the slab held still, so by the reduced mass the stretch of a bond to one of its atoms is too low, by up to about half where that atom is much the lighter. Reactants and products are each at their lowest found, and apart, from runs that aren't among those timed here. Atoms count as bonded within 1.22 times the sum of their covalent radii plus 0.1 Å, and hollows of different stacking aren't told apart.", "search": "The learned potential PET-MAD began 18 scans and 40 guesses with the bonds half made, and refined the lowest, which it also tried at 24 other places. Another learned potential climbed from 32 copies of the lowest tops. DFT tried 2 of the lowest paths, and a lower one may exist. Moves between sites and conformers are taken to be faster than the step. One calculator jumped between all these structures, which is the likely cause of any warning on its trajectory's energy.", "known_errors": ["Against 15 barriers of small molecules on Ru, Rh, Ir and NiAl, derived from measurements (three are those of functionals that match molecular beams, one of them RPBE), the mean absolute error was 0.41 eV (46% of the mean size) in rev-vdW-DF2, 0.50 (55%) in r²SCAN+rVV10, 0.35 (39%) in optB88-vdW and 0.16 (18%) in RPBE. On average rev-vdW-DF2 put the 7 from the gas 0.56 eV (77%) too low, the 5 splittings on the surface 0.29 eV (31%) too low and the 3 recombinations 0.28 eV (22%) too high. In rev-vdW-DF2, 29 differences between them of over 0.2 eV (0.87 on average) were 58% off, and 86% had the right sign. So rev-vdW-DF2 missed our pass mark (0.2 eV and 25%, with differences under 50% off and 85% right in sign). RPBE met it. Trends between faces are barely tested. No measured case had a halogen, a precursor or a large ligand, or was on Mo or a silicide.", "A random 162 steps were searched again on PET-MAD alone, about three times as hard and from another seed. In rev-vdW-DF2 its top was over 0.1 eV lower (about 14% of a typical barrier) in 24, and that much higher in 11. Only 10 of the lower ones were converged saddles that lead to the products, and those were at most 0.5 eV lower.", "As a test of the program alone, VASP made r²SCAN+rVV10 single points on the same structures for 1099 steps of smaller fragments without spin. Its barriers differed from our DFT code's by a mean 0.004 eV (0.6% of their mean size), and by at most 0.03."], "outcome": "The top is a saddle that was converged on DFT's forces, with a negative curvature along its mode. DFT relaxations from its two sides gave the structures before and after it. Those could stop at 0.05 eV/Å, so either may be a shelf and no true minimum.", "top_above_the_reactants_eV": {"rev-vdW-DF2": 1.62, "r²SCAN+rVV10": 1.58, "optB88-vdW": 1.68, "RPBE": 1.72, "range": "0.14 eV, 8% of their mean size (0.10 eV without RPBE)"}, "reaction_energy_eV": {"rev-vdW-DF2": 1.44, "r²SCAN+rVV10": 1.35, "optB88-vdW": 1.5, "RPBE": 1.53, "range": "0.18 eV, 12% of their mean size (0.15 eV without RPBE)", "signs": "agree"}, "rates": {"about": "By transition-state theory, at kT/h over the highest in free energy of the top and the two sides, with no tunnelling, diffusion or count of equivalent paths. Where two fragments meet, a constant is per site, and is to be multiplied by both coverages. The adsorbate's atoms vibrate harmonically on a rigid slab, with imaginary modes and those under 50 cm⁻¹ raised to that, which understates the entropy of what is loosely bound.", "°C": [200, 300, 400], "forward": {"rev-vdW-DF2_zero_point_change_to_the_top_eV": -0.11, "rev-vdW-DF2_prefactor_over_the_top_at_300_°C_per_s": "2.1e+12", "log10_rate_constant_per_s": {"rev-vdW-DF2": [-3.8, -1.0, 1.1], "r²SCAN+rVV10": [-3.4, -0.6, 1.4], "optB88-vdW": [-4.5, -1.5, 0.6], "RPBE": [-4.9, -1.9, 0.3], "range": [1.5, 1.3, 1.1], "range_without_RPBE": [1.1, 0.9, 0.8]}}, "backward": {"rev-vdW-DF2_zero_point_change_to_the_top_eV": 0.03, "rev-vdW-DF2_prefactor_over_the_top_at_300_°C_per_s": "3.2e+12", "log10_rate_constant_per_s": {"rev-vdW-DF2": [10.3, 10.7, 10.9], "r²SCAN+rVV10": [9.7, 10.2, 10.5], "optB88-vdW": [10.2, 10.6, 10.9], "RPBE": [10.1, 10.5, 10.8], "range": [0.6, 0.5, 0.4], "range_without_RPBE": [0.6, 0.5, 0.4]}}}, "in_rev-vdW-DF2": {"apart": {"CH2CH*": "C to 3 Cu; C to 1 Cu", "CH2*": "C to 3 Cu", "CH*": "C to 3 Cu"}, "along_the_path": {"before": {"eV_against_the_top_on_the_structures_mesh": -1.72, "parting_C1–C3_Å": 1.38, "bonded": "C to 3 Cu; C to 1 Cu"}, "top": {"eV_against_the_top_on_the_structures_mesh": 0.0, "parting_C1–C3_Å": 2.29, "bonded": "C to 3 Cu (×2)"}, "after": {"eV_against_the_top_on_the_structures_mesh": -0.04, "parting_C1–C3_Å": 2.7, "bonded": "C to 3 Cu (×2)"}}, "at_the_top": {"bonds_to_the_slab_Å": {"C1–Cu(s)": [1.9, 1.92, 1.98], "C3–Cu(s)": [1.98, 2.08, 2.17]}, "own_bonds_Å": {"C1–H2": 1.1, "C3–H4": 1.11, "C3–H5": 1.1}, "bader_charge_e": -0.84, "bader_charges_e": {"C1": -0.55, "H2": 0.07, "C3": -0.45, "H4": 0.04, "H5": 0.06}, "work_function_eV": {"clean": 5.02, "with_it": 4.67}, "d_band_centre_of_the_bonded_atoms_when_clean_eV": -2.44, "largest_move_of_a_slab_atom_Å": 0.13, "wavenumbers_cm-1": "113i 200 289 411 456 478 526 584 628 772 812 1334 2874 2979 3031", "structure_Å": "C1 0.00 0.00 1.27; H2 -0.11 0.02 2.37; C3 2.28 0.14 1.50; H4 2.19 -0.84 2.00; H5 2.45 0.88 2.30; Cu(s) -1.40 0.81 0.12; Cu(s) -0.16 -1.50 0.08; Cu(s) 1.15 0.91 0.06; Cu(s) 3.70 0.77 0.12; Cu(s) 2.46 -1.44 0.03"}}, "run_times": ["a search for a fragment's poses with the learned potential PET-MAD (69 atoms): 173 s on 16 vCPUs (AMD EPYC).", "a search for a step's saddles with the learned potential PET-MAD (69 atoms): 417 s on 16 vCPUs (Intel Xeon).", "rev-vdW-DF2 search for a saddle and its ends in our DFT code, with the learned potential PET-MAD choosing the steps (69 atoms): 393 s on 16 vCPUs (AMD EPYC).", "rev-vdW-DF2 relaxation of a slab in our DFT code (64 atoms): 33 s on 16 vCPUs (AMD EPYC).", "rev-vdW-DF2 single point on a slab in our DFT code, with a search for lower electronic states, 3 runs (64 to 69 atoms): 61 to 354 s each on 16 vCPUs (AMD EPYC, Intel Xeon).", "r²SCAN+rVV10 single point on a slab in our DFT code, with a search for lower electronic states, 2 runs (64 to 69 atoms): 156 to 360 s each on 16 vCPUs (AMD EPYC, Intel Xeon).", "optB88-vdW single point on a slab in our DFT code, with a search for lower electronic states, 2 runs (64 to 69 atoms): 51 to 172 s each on 16 vCPUs (AMD EPYC, Intel Xeon).", "RPBE single point on a slab in our DFT code, with a search for lower electronic states, 2 runs (64 to 69 atoms): 34 to 42 s each on 16 vCPUs (AMD EPYC).", "searches for saddles and their ends with a learned potential, and not DFT (69 atoms): 21 s on one shared H100.", "rev-vdW-DF2 force constants of an adsorbate by finite differences in our DFT code (69 atoms): 323 s on 16 vCPUs (AMD EPYC)."]}